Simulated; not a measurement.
{"step": "Al(MeCp)I* → AlI* + (MeCp)*", "abbreviations": {"MeCp": "methylcyclopentadienyl, C6H7"}, "face": "D0₂₃-ZrAl₃(110)", "about": "Part of a network of reactions for the thermal atomic layer deposition of ZrAl3 on itself. The slab was cut from the crystal at rev-vdW-DF2's lattice (a = 4.007, c = 17.296 Å), and is 8.6 Å thick, with its lowest 57% of atoms held and Al outermost. In rev-vdW-DF2 it had the lowest surface energy of 26 endings of 5 low-index faces that aren't polar, each in its smallest cell, at chemical potentials midway between those of the film's equilibria with its two neighbouring solids. In rev-vdW-DF2's tests of this slab with Cl, CO and an adatom, a finer k-mesh than the energies' moved an energy of adsorption by up to 0.03 eV (1.9%), a wider cell (where the site was the same) by 0.01 eV (0.7%), and more held layers by 0.05 eV (3.6%), where the percentages are of those energies' mean size. The film is taken to be this form of the crystal, though it may grow in another, or be amorphous.", "method": "Plane-wave PAW DFT in our DFT code. rev-vdW-DF2 made the structures and vibrations, from starts that learned potentials proposed, and r²SCAN+rVV10, optB88-vdW and RPBE are single points on those structures. optB88-vdW is close kin to rev-vdW-DF2, so their agreement shows little, and RPBE has no dispersion, so it binds large fragments too weakly. A star marks what is adsorbed. Each fragment is alone in its cell on a clean face, where a film that grows is crowded and rough. Energies are electronic, with no zero-point energy unless they say so. The slab is Al66Zr18, with its lowest 48 atoms held, in a cell of 1.47 nm² by 27.5 Å, with a dipole correction. Its k-mesh is 2×2 shifted for structures and 3×3 shifted for energies, which are extrapolated from a Gaussian smearing of 0.2 eV. Each energy had a search for lower electronic states. rev-vdW-DF2's also tested for a magnet, and the other methods have spin only where it found one. Wavenumbers are with the slab held still, so by the reduced mass the stretch of a bond to one of its atoms is too low, by up to about half where that atom is much the lighter. Reactants and products are each at their lowest found, and apart, from runs that aren't among those timed here. Atoms count as bonded within 1.22 times the sum of their covalent radii plus 0.1 Å, and hollows of different stacking aren't told apart.", "search": "The learned potential PET-MAD began 32 scans, and refined the lowest, which it also tried at 24 other places. Another learned potential climbed from 32 copies of the lowest tops. DFT tried 3 of the lowest paths, and a lower one may exist. Moves between sites and conformers are taken to be faster than the step. One calculator jumped between all these structures, which is the likely cause of any warning on its trajectory's energy.", "known_errors": ["Against 15 barriers of small molecules on Ru, Rh, Ir and NiAl, derived from measurements (three are those of functionals that match molecular beams, one of them RPBE), the mean absolute error was 0.41 eV (46% of the mean size) in rev-vdW-DF2, 0.50 (55%) in r²SCAN+rVV10, 0.35 (39%) in optB88-vdW and 0.16 (18%) in RPBE. On average rev-vdW-DF2 put the 7 from the gas 0.56 eV (77%) too low, the 5 splittings on the surface 0.29 eV (31%) too low and the 3 recombinations 0.28 eV (22%) too high. In rev-vdW-DF2, 29 differences between them of over 0.2 eV (0.87 on average) were 58% off, and 86% had the right sign. So rev-vdW-DF2 missed our pass mark (0.2 eV and 25%, with differences under 50% off and 85% right in sign). RPBE met it. Trends between faces are barely tested. No measured case had a halogen, a precursor or a large ligand, or was on Mo or a silicide.", "In all 26 whole reactions that were checked against tabulated enthalpies (of metal halides, carbonyls and RuO₄), all four methods put the way from the gaseous precursor to the film too far uphill, by a mean 1.6 to 1.9 eV a molecule (47% to 57% of the mean size). Their spread doesn't show this error, and how it's shared among the steps is unknown.", "A random 162 steps were searched again on PET-MAD alone, about three times as hard and from another seed. In rev-vdW-DF2 its top was over 0.1 eV lower (about 14% of a typical barrier) in 24, and that much higher in 11. Only 10 of the lower ones were converged saddles that lead to the products, and those were at most 0.5 eV lower.", "As a test of the program alone, VASP made r²SCAN+rVV10 single points on the same structures for 1099 steps of smaller fragments without spin. Its barriers differed from our DFT code's by a mean 0.004 eV (0.6% of their mean size), and by at most 0.03."], "outcome": "The top is a saddle that was converged on DFT's forces, with a negative curvature along its mode. DFT relaxations from its two sides gave the structures before and after it. Those could stop at 0.05 eV/Å, so either may be a shelf and no true minimum.", "top_above_the_reactants_eV": {"rev-vdW-DF2": 0.44, "r²SCAN+rVV10": 0.48, "optB88-vdW": 0.43, "RPBE": 0.44, "range": "0.05 eV, 11% of their mean size (0.05 eV without RPBE)"}, "reaction_energy_eV": {"rev-vdW-DF2": 0.27, "r²SCAN+rVV10": 0.2, "optB88-vdW": 0.23, "RPBE": 0.04, "range": "0.23 eV, 124% of their mean size (0.07 eV without RPBE)", "signs": "agree"}, "rates": {"about": "By transition-state theory, at kT/h over the highest in free energy of the top and the two sides, with no tunnelling, diffusion or count of equivalent paths. Where two fragments meet, a constant is per site, and is to be multiplied by both coverages. The adsorbate's atoms vibrate harmonically on a rigid slab, with imaginary modes and those under 50 cm⁻¹ raised to that, which understates the entropy of what is loosely bound.", "°C": [200, 300, 400], "forward": {"rev-vdW-DF2_zero_point_change_to_the_top_eV": -0.03, "rev-vdW-DF2_prefactor_over_the_top_at_300_°C_per_s": "2.0e+12", "log10_rate_constant_per_s": {"rev-vdW-DF2": [7.8, 8.6, 9.2], "r²SCAN+rVV10": [7.5, 8.3, 8.9], "optB88-vdW": [8.0, 8.7, 9.3], "RPBE": [7.9, 8.6, 9.2], "range": [0.5, 0.4, 0.4], "range_without_RPBE": [0.5, 0.4, 0.4]}}, "backward": {"rev-vdW-DF2_zero_point_change_to_the_top_eV": -0.01, "rev-vdW-DF2_prefactor_over_the_top_at_300_°C_per_s": "1.1e+12", "log10_rate_constant_per_s": {"rev-vdW-DF2": [10.3, 10.6, 10.8], "r²SCAN+rVV10": [9.2, 9.7, 10.1], "optB88-vdW": [10.1, 10.5, 10.7], "RPBE": [8.0, 8.7, 9.2], "range": [2.3, 1.9, 1.6], "range_without_RPBE": [1.1, 0.9, 0.7]}}}, "in_rev-vdW-DF2": {"apart": {"Al(MeCp)I*": "Al to 4 Al and 1 Zr; I to 1 Al", "AlI*": "Al to 5 Al", "(MeCp)*": "C to 1 Al (×2)"}, "along_the_path": {"before": {"eV_against_the_top_on_the_structures_mesh": -0.34, "parting_Al1–C13_Å": 2.46, "bonded": "Al to 4 Al and 1 Zr; C to 1 Al; I to 1 Al"}, "top": {"eV_against_the_top_on_the_structures_mesh": 0.0, "parting_Al1–C13_Å": 2.51, "bonded": "Al to 4 Al and 1 Zr; C to 1 Al (×2)"}, "after": {"eV_against_the_top_on_the_structures_mesh": -0.18, "parting_Al1–C13_Å": 3.68, "bonded": "Al to 3 Al and 1 Zr; C to 1 Al (×2)"}}, "at_the_top": {"bonds_to_the_slab_Å": {"Al1–Zr(s)": [2.67], "Al1–Al(s)": [2.88, 2.88, 3.02, 3.03], "C6–Al(s)": [2.44], "C7–Al(s)": [2.31]}, "own_bonds_Å": {"C2–C6": 1.5, "C6–C7": 1.45, "C7–C9": 1.43, "C9–C11": 1.4, "Al1–C13": 2.51, "C6–C13": 1.44, "C11–C13": 1.43, "Al1–I15": 2.59}, "bader_charge_e": -0.91, "bader_charges_e": {"Al1": 0.6, "C2": 0.03, "C6": -0.24, "C7": -0.37, "C9": -0.05, "C11": -0.09, "C13": -0.29, "I15": -0.7}, "work_function_eV": {"clean": 4.21, "with_it": 4.03}, "d_band_centre_of_the_bonded_atoms_when_clean_eV": 1.24, "largest_move_of_a_slab_atom_Å": 0.14, "wavenumbers_cm-1": "9i 23 47 55 69 74 110 134 145 181 196 228 236 322 354 556 579 622 694 732 783 824 864 902 959 992 1011 1020 1071 1190 1206 1296 1358 1371 1383 1419 1421 1435 2914 2967 3009 3050 3061 3110 3129", "structure_Å": "Al1 0.00 0.00 1.17; C2 -4.01 1.75 2.69; H3 -4.92 1.91 2.09; H4 -4.32 1.73 3.76; H5 -3.34 2.61 2.54; C6 -3.35 0.44 2.34; C7 -4.08 -0.81 2.25; H8 -5.16 -0.86 2.40; C9 -3.16 -1.87 2.53; H10 -3.40 -2.93 2.52; C11 -1.90 -1.33 2.79; H12 -1.01 -1.89 3.07; C13 -2.00 0.10 2.68; H14 -1.31 0.83 3.11; I15 1.77 -0.01 3.06; Zr(s) -0.04 0.22 -1.50; Al(s) -0.53 2.76 0.04; Al(s) -2.54 0.79 0.06; Al(s) 2.62 -0.31 -0.30; Al(s) 0.55 -2.41 -0.31; Al(s) -4.51 -1.36 0.05"}}, "run_times": ["a search for a fragment's poses with the learned potential PET-MAD (99 atoms): 1,754 s on 16 vCPUs (Intel Xeon).", "a search for a step's saddles with the learned potential PET-MAD (99 atoms): 1,432 s on 16 vCPUs (Intel Xeon).", "rev-vdW-DF2 search for a saddle and its ends in our DFT code, with the learned potential PET-MAD choosing the steps, 2 runs (99 atoms): 249 to 2,806 s each on 16 vCPUs (Intel Xeon).", "rev-vdW-DF2 relaxation of a slab in our DFT code (84 atoms): 34 s on 16 vCPUs (Intel Xeon).", "rev-vdW-DF2 single point on a slab in our DFT code, with a search for lower electronic states, 3 runs (84 to 99 atoms): 20 to 343 s each on 16 vCPUs (AMD EPYC).", "r²SCAN+rVV10 single point on a slab in our DFT code, with a search for lower electronic states, 2 runs (84 to 99 atoms): 112 to 241 s each on 16 vCPUs (AMD EPYC, Intel Xeon).", "optB88-vdW single point on a slab in our DFT code, with a search for lower electronic states, 2 runs (84 to 99 atoms): 71 to 169 s each on 16 vCPUs (AMD EPYC, Intel Xeon).", "RPBE single point on a slab in our DFT code, with a search for lower electronic states, 2 runs (84 to 99 atoms): 30 to 31 s each on 16 vCPUs (AMD EPYC).", "searches for saddles and their ends with a learned potential, and not DFT (99 atoms): 36 s on one shared H100.", "rev-vdW-DF2 force constants of an adsorbate by finite differences in our DFT code, 3 runs (99 atoms): 618 to 830 s each on 16 vCPUs (AMD EPYC, Intel Xeon)."]}